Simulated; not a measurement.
{"formula": "K2Np3VO12", "space_group": "C2/m", "property": "magnetic ground state among collinear orders", "method": {"name": "r²SCAN", "program": "dft", "known_error": "On compounds of Ce, Yb and the actinides in our tests, it told rightly whether a magnet has a net moment or is an antiferromagnet in 29 of 41, and gave moments to 30 of 43 that have no magnetic order."}, "notes": ["The moments are spins alone, and a site's is that within a sphere whose radius is about 0.4 of its atom's shortest bond.", "A label such as Np2 counts that element's sites, in the structure's order.", "The values with spin–orbit coupling rest on a further run, with no atom moved and the spins started along c. All the others leave it out. A small change in an actinide's spin doesn't show that the coupling matters little.", "A partly filled 5f shell has several states in r²SCAN, and a calculation can end in one that is up to 0.1 eV per atom above the lowest, with another gap and another ranking of the magnetic orders. An order of the 5f electrons can distort a crystal far more here than it really does: in our tests it strained a cubic one by 3.5%.", "The moments on neptunium are the spins alone, without the orbital moment, which opposes the spin and is usually as large or larger. The real moments on neptunium, and their order, may be quite different, or they may vanish.", "r²SCAN puts the filled 5f levels of neptunium too high and the empty ones too low, so the real gap may be much wider than r²SCAN's, as it was by 1.5 to 2 eV in our tests of three dioxides.", "With spin–orbit coupling a gap in r²SCAN is usually too narrow, so it needn't be nearer the real one than the gap without."], "caution": "Some of these results are doubtful; see the notes after them.", "values": {"magnetic_order": "ferrimagnetic", "kind_of_order_is_decided_in_this_method": true, "net_moment_μB_per_formula_unit": 2.0, "magnetisation_T": 0.076, "site_moments_μB": {"Np2": 0.98, "Np1": -1.01, "V": 0.72, "O3": -0.04, "O2": -0.07}, "with_spin_orbit": {"sizes_of_spin_moments_μB": {"Np": 0.91, "V": 0.72}, "net_spin_moment_μB_per_formula_unit": 1.94}, "without_it_on_the_same_k_points": {"sizes_of_spin_moments_μB": {"Np": 0.99, "V": 0.72}, "net_spin_moment_μB_per_formula_unit": 2.0}, "list_of_orders_from_another_structure_or_filling": [{"order": "the ground state's order (spins opposed in 1/3 of the Np–V pairs at 3.68 Å and 2/3 of the Np–Np pairs at 3.87 Å)", "energy_meV_per_magnetic_atom": -12.4}, {"order": "spins opposed in 2/3 of the Np–V pairs at 3.68 Å and 2/3 of the Np–Np pairs at 3.87 Å", "energy_meV_per_magnetic_atom": -9.4}, {"order": "spins opposed in 1/6 of the Np–V pairs at 3.68 Å and 1/3 of the Np–Np pairs at 3.87 Å", "energy_meV_per_magnetic_atom": -8.9}, {"order": "parallel spins", "energy_meV_per_magnetic_atom": 0}, {"order": "Np opposed to V (spins opposed in all of the Np–V pairs at 3.68 Å and none of the Np–Np pairs at 3.87 Å)", "energy_meV_per_magnetic_atom": 18.9}]}, "structure": {"cell": {"a": 12.525, "b": 7.788, "c": 7.425, "beta": 121.93}, "sites": [["K", "4i", 0.3555, 0, 0.1502], ["Np", "2a", 0, 0, 0], ["Np", "4f", 0.25, 0.25, 0.5], ["V", "2c", 0, 0, 0.5], ["O", "4i", 0.0579, 0, 0.7785], ["O", "4i", 0.3251, 0, 0.5628], ["O", "8j", 0.1229, 0.1856, 0.5557], ["O", "8j", 0.1305, 0.1838, 0.164]], "relaxed_in": "r²SCAN", "starting_structure": "a calculated one from the Alexandria database"}, "ground_state": {"method": "r²SCAN", "program": "dft", "energy_above_hull_meV_per_atom": 104}, "notes_on_the_results": {"notes": ["By their coarse meshes of k-points, the list's energies can be several meV off.", "The runs in the list of orders had another structure, spin state or filling of the orbitals than the ground state, so their energies don't measure the coupling of its spins.", "The crystal's relaxation began in space group R-3m with 18 atoms in the primitive cell, and didn't keep that symmetry.", "Spins are parallel out to 3.69 Å, and opposed in all of the Np1–V pairs at 3.71 Å and in all of the Np1–Np2 pairs at 3.88 Å. The pairs that O bridges at over 140° are Np–O–V at 3.69 Å (142°), all parallel; and Np–O–V at 3.71 Å (143°), all opposed.", "This is the lowest state found from eight collinear starts. The list's distances and energies, per Np or V atom, are from rougher runs with fewer k-points, on the structure to which parallel spins first relaxed. With the two compared states relaxed and with the full k-points, this state lies 4.4 meV per Np or V atom below parallel spins. The list leaves out further states, from −5.9 up. In the list, the states at −8.9, 0 and +18.9 are metals.", "Parallel spins gain 60 meV per Np or V atom by a distortion that changes the crystal's symmetry, to which an opposed order led, and the comparison allows for that. Much of that gain may come from another filling of the f orbitals, and not from the atoms' moves."]}}